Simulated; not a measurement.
{"material": "amorphous Ga₀.₇Y₀.₃O₁.₅ on GaAs", "family": "amorphous insulators on silicon, germanium and other cubic channels", "design": {"channel": "GaAs", "host": "Ga", "guest": "Y", "share": 0.3, "nitrogen": 0}, "what": "one periodic stack of amorphous Ga₀.₇Y₀.₃O₁.₅ and GaAs(001), with two interfaces", "formula": "Ga90Y18As40O102", "method": "A stack is periodic, with two abrupt interfaces on GaAs(001), and has no native oxide, interlayer, hydrogen or fixed charge. Both of the channel's faces end in Ga. The insulator has just enough extra anions to take the electrons of the faces' cut bonds. The insulator was melted and quenched between the faces by the learned potential PET-MAD, with every mass set to 25 u, under restraints that keep the channel whole, its back bonds free of anions, the anions apart and the film unpolarised. Then r²SCAN relaxed it for up to about eight steps at one k-point, with the channel's inner planes held, and lined up the two sides by the potentials at their atoms. The insulator's edges are medians over 6 cells of the glass alone, which PET-MAD quenched and r²SCAN relaxed. They are from PBE0 with 1/ε∞ of exact exchange, in one snapshot of PET-MAD's zero-point and 300 K vibrations. The channel's edges are HSE06's at r²SCAN's lattice, with the valence edge raised as spin–orbit coupling raises r²SCAN's. The code is our DFT code, but for the channel's lattice and spin–orbit shift and the glass's ε∞, which are VASP's.", "check_against_measurements": {"summary": "This method failed its check, against internal photoemission from one group on 12 channels and photoemission from seven groups on silicon. Between channels, a change in the insulator's conduction edge over the channel's valence edge was 0.68 eV off (root mean square), where 0.5 was allowed and predicting no change gives 0.70. A change of insulator was 0.69 eV off for electrons, against 0.64, and 0.87 for holes, against 0.92. Without silica, both were about twice as far off as predicting no change. Against internal photoemission, the conduction edges of insulators other than silica lay 0.5 eV too low on silicon, on average, and 0.5 eV too high on germanium. Barriers for holes were 0.7 eV too high on average, and Al₂O₃'s and HfO₂'s on silicon 0.9 to 2.3 eV too high. Nine of the alloy channels weren't compared, SiGe among them. The channel's gap, which the barrier for electrons subtracts, is unchecked, as are the density, the permittivity and the bonds.", "properties": {}}, "caveats": ["The potential feels no long-range field, and it sets where the ions near the interface end up, and so the interface's dipole. Melting eight pairs again in r²SCAN moved their mean barriers by up to 0.7 eV, and the standard errors leave that out.", "A stack has a gap if r²SCAN gives it over 0.3 eV at its one k-point. The others are averaged in, and the mean is unsound if they are the majority.", "By our own rule, a cell is partly crystallised if its cations' strongest Bragg peak is over half a perfect crystal's. Glassy ones have 0.15 to 0.4 of it, and some lie between.", "The hybrid's gaps of these glasses can miss those of real films by about 2 eV either way. Silica's is 9.9 eV against a measured 8.9 (Afanas'ev and Stesmans, 2000)."], "this_stack": {"electron_barrier_ev": 0.748, "hole_barrier_ev": 3.231, "r2scan_gap_at_one_k_point_ev": 1.782}, "mean_of_all_stacks": {"electron_barrier_ev": 0.783, "hole_barrier_ev": 3.196, "percent_with_a_gap": 100.0}, "partly_crystallised": false, "strongest_bragg_peak_of_the_cations": 0.193, "mean_atom_of_the_channel_faces": {"bonds_to_insulator_anions": 2.0, "bonds_to_insulator_cations": 0.0, "bonds_along_the_face": 0.0, "share_with_under_four_bonds": 0.0}, "largest_force_left_ev_angstrom": 0.236, "quench_ps": 14.4, "structure_from_learned_potential": {"lattice_angstrom": [[11.336, 0.0, 0.0], [0.0, 11.336, 0.0], [0.0, 0.0, 33.733]], "sites_fractional": [["Ga", 0.9952, 0.9847, 0.4157], ["Ga", 0.2494, 0.2817, 0.4219], ["Ga", 0.9852, 0.5011, 0.4236], ["Ga", 0.2808, 0.7784, 0.4049], ["Ga", 0.4865, 0.9969, 0.4209], ["Ga", 0.7958, 0.2713, 0.4216], ["Ga", 0.4874, 0.4616, 0.4317], ["Ga", 0.7795, 0.7684, 0.4207], ["As", 0.1255, 0.3938, 0.3786], ["As", 0.3677, 0.1329, 0.3803], ["As", 0.1307, 0.8849, 0.3704], ["As", 0.3933, 0.6136, 0.3806], ["As", 0.6333, 0.3732, 0.3848], ["As", 0.881, 0.1248, 0.3767], ["As", 0.6345, 0.8849, 0.3815], ["As", 0.8745, 0.6251, 0.3774], ["Ga", 0.0071, 0.2549, 0.3367], ["Ga", 0.2584, 0.0116, 0.3336], ["Ga", 0.0009, 0.7488, 0.3349], ["Ga", 0.2578, 0.5062, 0.3362], ["Ga", 0.503, 0.2506, 0.339], ["Ga", 0.7512, 0.0034, 0.3356], ["Ga", 0.5094, 0.7511, 0.3385], ["Ga", 0.7473, 0.4992, 0.3372], ["As", 0.125, 0.125, 0.2941], ["As", 0.375, 0.375, 0.2941], ["As", 0.125, 0.625, 0.2941], ["As", 0.375, 0.875, 0.2941], ["As", 0.625, 0.125, 0.2941], ["As", 0.875, 0.375, 0.2941], ["As", 0.625, 0.625, 0.2941], ["As", 0.875, 0.875, 0.2941], ["Ga", 0.0, 0.0, 0.252], ["Ga", 0.25, 0.25, 0.252], ["Ga", 0.0, 0.5, 0.252], ["Ga", 0.25, 0.75, 0.252], ["Ga", 0.5, 0.0, 0.252], ["Ga", 0.75, 0.25, 0.252], ["Ga", 0.5, 0.5, 0.252], ["Ga", 0.75, 0.75, 0.252], ["As", 0.125, 0.375, 0.21], ["As", 0.375, 0.125, 0.21], ["As", 0.125, 0.875, 0.21], ["As", 0.375, 0.625, 0.21], ["As", 0.625, 0.375, 0.21], ["As", 0.875, 0.125, 0.21], ["As", 0.625, 0.875, 0.21], ["As", 0.875, 0.625, 0.21], ["Ga", 0.0, 0.25, 0.168], ["Ga", 0.25, 0.0, 0.168], ["Ga", 0.0, 0.75, 0.168], ["Ga", 0.25, 0.5, 0.168], ["Ga", 0.5, 0.25, 0.168], ["Ga", 0.75, 0.0, 0.168], ["Ga", 0.5, 0.75, 0.168], ["Ga", 0.75, 0.5, 0.168], ["As", 0.125, 0.125, 0.126], ["As", 0.375, 0.375, 0.126], ["As", 0.125, 0.625, 0.126], ["As", 0.375, 0.875, 0.126], ["As", 0.625, 0.125, 0.126], ["As", 0.875, 0.375, 0.126], ["As", 0.625, 0.625, 0.126], ["As", 0.875, 0.875, 0.126], ["Ga", 0.0063, 0.9995, 0.0838], ["Ga", 0.246, 0.2504, 0.0832], ["Ga", 0.0103, 0.493, 0.0825], ["Ga", 0.2507, 0.7455, 0.083], ["Ga", 0.5062, 0.9976, 0.084], ["Ga", 0.7455, 0.255, 0.0838], ["Ga", 0.5011, 0.5033, 0.0808], ["Ga", 0.7526, 0.7445, 0.0841], ["As", 0.1236, 0.3631, 0.0357], ["As", 0.3836, 0.1317, 0.0447], ["As", 0.1322, 0.8755, 0.0396], ["As", 0.3668, 0.6221, 0.038], ["As", 0.6288, 0.376, 0.0367], ["As", 0.8799, 0.1325, 0.0453], ["As", 0.6255, 0.865, 0.0411], ["As", 0.8844, 0.6212, 0.0429], ["Ga", 0.9704, 0.2534, 0.9919], ["Ga", 0.2887, 0.9855, 0.0044], ["Ga", 0.976, 0.7742, 0.0016], ["Ga", 0.2638, 0.4724, 0.9924], ["Ga", 0.4712, 0.2709, 0.997], ["Ga", 0.7683, 0.9906, 0.009], ["Ga", 0.4726, 0.7695, 0.998], ["Ga", 0.7852, 0.4791, 0.9981], ["Ga", 0.7966, 0.7626, 0.7534], ["Ga", 0.315, 0.0884, 0.6769], ["Ga", 0.1971, 0.2369, 0.8518], ["Y", 0.0133, 0.1072, 0.6067], ["Ga", 0.4548, 0.5177, 0.8484], ["O", 0.0371, 0.0588, 0.4615], ["O", 0.2062, 0.1209, 0.6351], ["O", 0.1111, 0.6441, 0.8845], ["O", 0.59, 0.2275, 0.7929], ["Ga", 0.3128, 0.7795, 0.8229], ["O", 0.0225, 0.5935, 0.468], ["O", 0.639, 0.4449, 0.923], ["O", 0.4338, 0.1012, 0.6394], ["Y", 0.0974, 0.5627, 0.5314], ["Ga", 0.5224, 0.9352, 0.8164], ["O", 0.3998, 0.8249, 0.8675], ["O", 0.9812, 0.9844, 0.6567], ["O", 0.3212, 0.4249, 0.6611], ["Ga", 0.9341, 0.2296, 0.8105], ["Ga", 0.6231, 0.6091, 0.9281], ["O", 0.0545, 0.9361, 0.9134], ["O", 0.963, 0.6867, 0.5512], ["Ga", 0.5472, 0.9953, 0.6281], ["O", 0.4143, 0.8473, 0.7871], ["O", 0.7294, 0.7474, 0.9073], ["Ga", 0.512, 0.7105, 0.6429], ["O", 0.2137, 0.5075, 0.5837], ["Ga", 0.944, 0.6636, 0.6792], ["O", 0.5913, 0.4985, 0.8153], ["Ga", 0.5688, 0.4437, 0.6155], ["O", 0.7469, 0.3964, 0.7481], ["Y", 0.7172, 0.6626, 0.8421], ["Ga", 0.5429, 0.3244, 0.9092], ["O", 0.5545, 0.2838, 0.5079], ["Y", 0.382, 0.9789, 0.9111], ["O", 0.6937, 0.0597, 0.6143], ["O", 0.9058, 0.9555, 0.5693], ["O", 0.0062, 0.3934, 0.5301], ["O", 0.2344, 0.1125, 0.8841], ["O", 0.1285, 0.8963, 0.5919], ["Ga", 0.1974, 0.8591, 0.7215], ["Y", 0.3699, 0.204, 0.4984], ["Ga", 0.7082, 0.1963, 0.5813], ["Ga", 0.1188, 0.7766, 0.9184], ["O", 0.8322, 0.9824, 0.8881], ["O", 0.9976, 0.1476, 0.946], ["Ga", 0.0116, 0.8391, 0.5573], ["O", 0.9269, 0.8429, 0.4365], ["Ga", 0.8403, 0.2784, 0.7234], ["O", 0.5383, 0.5177, 0.4804], ["O", 0.5632, 0.3797, 0.6645], ["Y", 0.2499, 0.3308, 0.6086], ["O", 0.0838, 0.1174, 0.5429], ["Y", 0.8196, 0.3716, 0.9003], ["O", 0.0821, 0.1716, 0.8174], ["Ga", 0.9475, 0.3557, 0.5788], ["O", 0.1972, 0.7479, 0.4503], ["Y", 0.994, 0.2365, 0.4918], ["O", 0.4995, 0.6929, 0.9498], ["Ga", 0.1285, 0.0155, 0.504], ["O", 0.2561, 0.0609, 0.9581], ["Y", 0.3259, 0.8145, 0.4939], ["Ga", 0.4256, 0.3514, 0.6952], ["O", 0.7383, 0.7114, 0.4676], ["O", 0.8673, 0.2149, 0.5747], ["O", 0.0639, 0.3032, 0.6119], ["O", 0.3844, 0.3829, 0.9729], ["Ga", 0.6242, 0.6501, 0.4964], ["O", 0.7663, 0.0784, 0.9617], ["O", 0.4744, 0.9503, 0.579], ["O", 0.1032, 0.9769, 0.74], ["O", 0.3284, 0.2202, 0.711], ["O", 0.8729, 0.3667, 0.9675], ["O", 0.6301, 0.5952, 0.6315], ["O", 0.2721, 0.799, 0.9288], ["Y", 0.9419, 0.9457, 0.8305], ["Ga", 0.9054, 0.0002, 0.9371], ["O", 0.0557, 0.5397, 0.675], ["Y", 0.6395, 0.5436, 0.7031], ["Y", 0.4955, 0.8422, 0.7263], ["O", 0.5188, 0.0811, 0.4671], ["O", 0.8466, 0.9026, 0.7754], ["Ga", 0.1917, 0.5013, 0.901], ["O", 0.6885, 0.8118, 0.5739], ["Ga", 0.6464, 0.1157, 0.9291], ["O", 0.3392, 0.6111, 0.8157], ["O", 0.0865, 0.8524, 0.5079], ["O", 0.3468, 0.5488, 0.8919], ["O", 0.4572, 0.3424, 0.8633], ["O", 0.9337, 0.7386, 0.6304], ["O", 0.2902, 0.0027, 0.5127], ["Ga", 0.6451, 0.1544, 0.4918], ["O", 0.6539, 0.7272, 0.7297], ["O", 0.9, 0.2902, 0.6745], ["Y", 0.8015, 0.6438, 0.5884], ["O", 0.9752, 0.2992, 0.7588], ["O", 0.841, 0.5543, 0.8832], ["O", 0.7857, 0.1944, 0.4701], ["O", 0.6817, 0.2332, 0.8938], ["O", 0.7582, 0.6007, 0.9621], ["Ga", 0.6031, 0.3838, 0.7773], ["O", 0.2758, 0.653, 0.5256], ["O", 0.5098, 0.762, 0.5119], ["O", 0.3811, 0.3483, 0.4464], ["O", 0.4135, 0.9093, 0.9802], ["Ga", 0.3926, 0.7011, 0.9061], ["O", 0.2239, 0.453, 0.7445], ["O", 0.4446, 0.6591, 0.6885], ["O", 0.6508, 0.3456, 0.5806], ["O", 0.8783, 0.3603, 0.8355], ["O", 0.5145, 0.203, 0.9469], ["Ga", 0.934, 0.4378, 0.659], ["O", 0.8292, 0.546, 0.6862], ["Y", 0.3001, 0.0418, 0.5829], ["O", 0.8825, 0.4753, 0.6075], ["O", 0.5484, 0.6297, 0.8771], ["O", 0.1683, 0.5215, 0.9534], ["Ga", 0.5817, 0.4273, 0.5318], ["O", 0.8293, 0.1085, 0.8119], ["O", 0.3877, 0.8726, 0.4343], ["Ga", 0.6944, 0.8956, 0.8881], ["Ga", 0.7484, 0.9618, 0.5709], ["Ga", 0.0531, 0.6944, 0.8366], ["Ga", 0.0402, 0.7553, 0.4633], ["Y", 0.2433, 0.5866, 0.6889], ["Ga", 0.1342, 0.0806, 0.9253], ["Ga", 0.5292, 0.8076, 0.5629], ["O", 0.8842, 0.9, 0.982], ["Y", 0.1925, 0.2662, 0.7577], ["O", 0.5803, 0.9745, 0.9153], ["O", 0.308, 0.2469, 0.8089], ["Ga", 0.0555, 0.8501, 0.6397], ["O", 0.4307, 0.7104, 0.5946], ["O", 0.1893, 0.2386, 0.4712], ["O", 0.9938, 0.7184, 0.9492], ["O", 0.3295, 0.2172, 0.561], ["O", 0.3313, 0.9452, 0.7033], ["O", 0.5006, 0.427, 0.7372], ["Ga", 0.348, 0.5868, 0.5685], ["O", 0.1433, 0.3709, 0.8742], ["O", 0.8066, 0.6318, 0.7852], ["O", 0.591, 0.9858, 0.7678], ["O", 0.9218, 0.361, 0.4419], ["O", 0.6508, 0.8541, 0.8376], ["Y", 0.9103, 0.4777, 0.7854], ["O", 0.4668, 0.0603, 0.847], ["O", 0.0726, 0.5764, 0.7994], ["O", 0.6827, 0.0836, 0.5396], ["O", 0.6793, 0.5619, 0.54], ["Y", 0.9282, 0.9777, 0.7191], ["Ga", 0.2246, 0.5798, 0.7783], ["Ga", 0.4598, 0.2104, 0.8276], ["O", 0.2407, 0.709, 0.743], ["O", 0.7885, 0.1277, 0.7307], ["Ga", 0.7018, 0.099, 0.7768], ["O", 0.1544, 0.8185, 0.8249], ["O", 0.4622, 0.4672, 0.572], ["O", 0.5566, 0.8615, 0.6582], ["Ga", 0.8637, 0.6623, 0.9231], ["O", 0.9121, 0.7659, 0.8471], ["O", 0.9149, 0.7784, 0.715], ["O", 0.1532, 0.7753, 0.6747]]}, "structure_after_r2scan": {"lattice_angstrom": [[11.336, 0.0, 0.0], [0.0, 11.336, 0.0], [0.0, 0.0, 33.733]], "sites_fractional": [["Ga", 0.9909, 0.9851, 0.4158], ["Ga", 0.2469, 0.2839, 0.4223], ["Ga", 0.9797, 0.5011, 0.4235], ["Ga", 0.2755, 0.7786, 0.4058], ["Ga", 0.4795, 0.9959, 0.4219], ["Ga", 0.7896, 0.2714, 0.4219], ["Ga", 0.483, 0.4616, 0.4316], ["Ga", 0.7727, 0.7694, 0.4215], ["As", 0.1221, 0.3946, 0.3789], ["As", 0.3637, 0.1332, 0.3809], ["As", 0.1276, 0.8852, 0.3707], ["As", 0.3894, 0.6146, 0.3815], ["As", 0.6295, 0.373, 0.3847], ["As", 0.8778, 0.1259, 0.377], ["As", 0.6303, 0.8864, 0.3823], ["As", 0.8687, 0.6261, 0.3779], ["Ga", 0.0059, 0.2541, 0.3368], ["Ga", 0.257, 0.0107, 0.3337], ["Ga", 0.9989, 0.7475, 0.3353], ["Ga", 0.2564, 0.5059, 0.3364], ["Ga", 0.5011, 0.2494, 0.339], ["Ga", 0.7497, 0.0023, 0.3359], ["Ga", 0.5077, 0.7507, 0.3388], ["Ga", 0.7454, 0.4975, 0.337], ["As", 0.125, 0.125, 0.2941], ["As", 0.375, 0.375, 0.2941], ["As", 0.125, 0.625, 0.2941], ["As", 0.375, 0.875, 0.2941], ["As", 0.625, 0.125, 0.2941], ["As", 0.875, 0.375, 0.2941], ["As", 0.625, 0.625, 0.2941], ["As", 0.875, 0.875, 0.2941], ["Ga", 0.0, 0.0, 0.252], ["Ga", 0.25, 0.25, 0.252], ["Ga", 0.0, 0.5, 0.252], ["Ga", 0.25, 0.75, 0.252], ["Ga", 0.5, 0.0, 0.252], ["Ga", 0.75, 0.25, 0.252], ["Ga", 0.5, 0.5, 0.252], ["Ga", 0.75, 0.75, 0.252], ["As", 0.125, 0.375, 0.21], ["As", 0.375, 0.125, 0.21], ["As", 0.125, 0.875, 0.21], ["As", 0.375, 0.625, 0.21], ["As", 0.625, 0.375, 0.21], ["As", 0.875, 0.125, 0.21], ["As", 0.625, 0.875, 0.21], ["As", 0.875, 0.625, 0.21], ["Ga", 0.0, 0.25, 0.168], ["Ga", 0.25, 0.0, 0.168], ["Ga", 0.0, 0.75, 0.168], ["Ga", 0.25, 0.5, 0.168], ["Ga", 0.5, 0.25, 0.168], ["Ga", 0.75, 0.0, 0.168], ["Ga", 0.5, 0.75, 0.168], ["Ga", 0.75, 0.5, 0.168], ["As", 0.125, 0.125, 0.126], ["As", 0.375, 0.375, 0.126], ["As", 0.125, 0.625, 0.126], ["As", 0.375, 0.875, 0.126], ["As", 0.625, 0.125, 0.126], ["As", 0.875, 0.375, 0.126], ["As", 0.625, 0.625, 0.126], ["As", 0.875, 0.875, 0.126], ["Ga", 0.0058, 0.9974, 0.084], ["Ga", 0.2442, 0.2511, 0.0838], ["Ga", 0.0064, 0.4944, 0.0823], ["Ga", 0.2484, 0.7449, 0.083], ["Ga", 0.5042, 0.9978, 0.0844], ["Ga", 0.7429, 0.2575, 0.0837], ["Ga", 0.4988, 0.5027, 0.0806], ["Ga", 0.7499, 0.7462, 0.0843], ["As", 0.1147, 0.358, 0.0371], ["As", 0.3774, 0.1275, 0.0456], ["As", 0.1221, 0.8674, 0.0394], ["As", 0.3587, 0.6159, 0.0383], ["As", 0.6234, 0.3754, 0.0359], ["As", 0.8745, 0.128, 0.047], ["As", 0.6174, 0.8611, 0.0416], ["As", 0.8751, 0.6195, 0.0417], ["Ga", 0.9609, 0.2452, 0.9934], ["Ga", 0.2776, 0.9795, 0.0067], ["Ga", 0.962, 0.7682, 0.9994], ["Ga", 0.2503, 0.4645, 0.9931], ["Ga", 0.4613, 0.2668, 0.9984], ["Ga", 0.7575, 0.9897, 0.0112], ["Ga", 0.4624, 0.7649, 0.9993], ["Ga", 0.7812, 0.479, 0.9966], ["Ga", 0.787, 0.7561, 0.7569], ["Ga", 0.2988, 0.0853, 0.6776], ["Ga", 0.1675, 0.2193, 0.8537], ["Y", 0.9982, 0.0996, 0.6078], ["Ga", 0.4262, 0.5077, 0.8502], ["O", 0.0318, 0.0594, 0.4619], ["O", 0.1902, 0.1154, 0.6359], ["O", 0.0956, 0.6322, 0.8865], ["O", 0.5596, 0.2216, 0.7931], ["Ga", 0.2993, 0.7739, 0.8251], ["O", 0.0137, 0.593, 0.4688], ["O", 0.6007, 0.4394, 0.9244], ["O", 0.4178, 0.097, 0.6404], ["Y", 0.0807, 0.5597, 0.5321], ["Ga", 0.5051, 0.9342, 0.8163], ["O", 0.3795, 0.8177, 0.8707], ["O", 0.9611, 0.9827, 0.6593], ["O", 0.3018, 0.4259, 0.662], ["Ga", 0.9094, 0.2105, 0.821], ["Ga", 0.61, 0.6034, 0.9283], ["O", 0.0403, 0.9321, 0.9135], ["O", 0.9484, 0.6812, 0.5542], ["Ga", 0.5293, 0.99, 0.6288], ["O", 0.4014, 0.8378, 0.7887], ["O", 0.7059, 0.7359, 0.9058], ["Ga", 0.4953, 0.7083, 0.6437], ["O", 0.1999, 0.4998, 0.5832], ["Ga", 0.9208, 0.6594, 0.6812], ["O", 0.5621, 0.4935, 0.8162], ["Ga", 0.5546, 0.4435, 0.615], ["O", 0.7412, 0.3912, 0.7597], ["Y", 0.6711, 0.6572, 0.8392], ["Ga", 0.5126, 0.3136, 0.9099], ["O", 0.5435, 0.2818, 0.5095], ["Y", 0.3658, 0.9716, 0.9141], ["O", 0.6733, 0.056, 0.6148], ["O", 0.8877, 0.9507, 0.5709], ["O", 0.991, 0.388, 0.5326], ["O", 0.2291, 0.1124, 0.8884], ["O", 0.1073, 0.8964, 0.5939], ["Ga", 0.1826, 0.8606, 0.7222], ["Y", 0.3604, 0.2026, 0.4995], ["Ga", 0.6903, 0.1937, 0.5825], ["Ga", 0.1026, 0.7711, 0.9191], ["O", 0.8114, 0.9743, 0.8916], ["O", 0.9848, 0.1395, 0.9482], ["Ga", 0.994, 0.8351, 0.5585], ["O", 0.9207, 0.8437, 0.436], ["Ga", 0.8401, 0.2819, 0.7349], ["O", 0.5362, 0.5157, 0.4804], ["O", 0.5448, 0.3799, 0.6638], ["Y", 0.2321, 0.3259, 0.6098], ["O", 0.0686, 0.1154, 0.5439], ["Y", 0.7849, 0.3788, 0.9072], ["O", 0.0356, 0.1256, 0.8383], ["Ga", 0.9316, 0.3508, 0.5812], ["O", 0.1883, 0.7507, 0.4511], ["Y", 0.9907, 0.2387, 0.4902], ["O", 0.4883, 0.687, 0.9514], ["Ga", 0.1132, 0.0107, 0.5057], ["O", 0.2392, 0.051, 0.9606], ["Y", 0.3163, 0.8133, 0.4948], ["Ga", 0.4098, 0.3516, 0.6947], ["O", 0.7302, 0.7203, 0.4696], ["O", 0.8495, 0.2109, 0.5823], ["O", 0.0463, 0.2991, 0.6154], ["O", 0.374, 0.3787, 0.9746], ["Ga", 0.6181, 0.6495, 0.497], ["O", 0.75, 0.0768, 0.964], ["O", 0.4567, 0.9435, 0.58], ["O", 0.0896, 0.9802, 0.7397], ["O", 0.3108, 0.2215, 0.71], ["O", 0.8618, 0.3553, 0.9702], ["O", 0.6142, 0.5941, 0.6328], ["O", 0.2546, 0.7859, 0.9328], ["Y", 0.9268, 0.9464, 0.8373], ["Ga", 0.8898, 0.9971, 0.9391], ["O", 0.0385, 0.5435, 0.6766], ["Y", 0.6202, 0.545, 0.7038], ["Y", 0.4809, 0.8375, 0.7276], ["O", 0.5081, 0.0804, 0.4684], ["O", 0.8457, 0.891, 0.7804], ["Ga", 0.1708, 0.4872, 0.9019], ["O", 0.6725, 0.8083, 0.5761], ["Ga", 0.6292, 0.1109, 0.9311], ["O", 0.3175, 0.6051, 0.817], ["O", 0.0678, 0.8492, 0.5092], ["O", 0.3245, 0.5379, 0.8944], ["O", 0.4287, 0.3323, 0.863], ["O", 0.9131, 0.737, 0.6329], ["O", 0.2751, 0.9987, 0.5144], ["Ga", 0.6353, 0.1547, 0.4919], ["O", 0.6401, 0.7231, 0.7341], ["O", 0.9182, 0.2963, 0.689], ["Y", 0.7873, 0.6395, 0.5908], ["O", 0.9685, 0.2923, 0.7739], ["O", 0.8129, 0.5467, 0.8706], ["O", 0.7761, 0.1965, 0.4706], ["O", 0.6576, 0.2311, 0.8965], ["O", 0.7651, 0.5674, 0.9497], ["Ga", 0.5855, 0.3775, 0.7794], ["O", 0.2582, 0.6542, 0.5271], ["O", 0.4975, 0.755, 0.513], ["O", 0.3768, 0.3499, 0.4474], ["O", 0.4023, 0.9041, 0.9821], ["Ga", 0.375, 0.6905, 0.9087], ["O", 0.2116, 0.4583, 0.7439], ["O", 0.4315, 0.6564, 0.6901], ["O", 0.6381, 0.345, 0.5812], ["O", 0.8572, 0.3341, 0.8486], ["O", 0.4929, 0.1926, 0.9486], ["Ga", 0.9218, 0.4333, 0.6624], ["O", 0.8078, 0.5402, 0.6869], ["Y", 0.2841, 0.0386, 0.5834], ["O", 0.8672, 0.4692, 0.611], ["O", 0.5196, 0.6219, 0.8784], ["O", 0.1462, 0.4978, 0.9544], ["Ga", 0.5721, 0.4273, 0.5316], ["O", 0.7967, 0.0972, 0.8164], ["O", 0.3818, 0.8717, 0.4357], ["Ga", 0.6737, 0.8882, 0.8896], ["Ga", 0.7306, 0.9594, 0.5715], ["Ga", 0.043, 0.6908, 0.839], ["Ga", 0.0312, 0.7547, 0.4633], ["Y", 0.2249, 0.5901, 0.6889], ["Ga", 0.1203, 0.0734, 0.9267], ["Ga", 0.5143, 0.8013, 0.5639], ["O", 0.8738, 0.8997, 0.9842], ["Y", 0.174, 0.2767, 0.7542], ["O", 0.5628, 0.97, 0.9166], ["O", 0.27, 0.2313, 0.8081], ["Ga", 0.0345, 0.8483, 0.6417], ["O", 0.4141, 0.7057, 0.5959], ["O", 0.1829, 0.2449, 0.4717], ["O", 0.9717, 0.7151, 0.9467], ["O", 0.3148, 0.2142, 0.5622], ["O", 0.3188, 0.9446, 0.7053], ["O", 0.4923, 0.4204, 0.7368], ["Ga", 0.3325, 0.5828, 0.5685], ["O", 0.1244, 0.3653, 0.87], ["O", 0.7943, 0.6301, 0.7901], ["O", 0.5751, 0.9819, 0.7675], ["O", 0.9154, 0.362, 0.4422], ["O", 0.6303, 0.8521, 0.8384], ["Y", 0.8862, 0.4728, 0.8061], ["O", 0.4437, 0.0542, 0.8468], ["O", 0.0533, 0.5732, 0.8016], ["O", 0.6712, 0.0835, 0.5401], ["O", 0.6704, 0.5615, 0.5412], ["Y", 0.9121, 0.9761, 0.7226], ["Ga", 0.2028, 0.5819, 0.7789], ["Ga", 0.4264, 0.2024, 0.827], ["O", 0.2221, 0.7097, 0.7438], ["O", 0.7785, 0.1317, 0.7358], ["Ga", 0.6791, 0.0996, 0.7787], ["O", 0.1417, 0.8132, 0.8266], ["O", 0.4509, 0.4682, 0.5712], ["O", 0.5403, 0.858, 0.6599], ["Ga", 0.8589, 0.6668, 0.9086], ["O", 0.9113, 0.7612, 0.8617], ["O", 0.8973, 0.776, 0.7164], ["O", 0.1406, 0.7783, 0.6751]]}, "definitions": "The barrier for holes is the channel's valence edge less the insulator's, and that for electrons is the insulator's conduction edge less the channel's. By our own rule, the glass's valence edge passes over one filled level for every 20 anions, which in oxides usually puts it 0.2 to 0.7 eV under the highest, and with nitrogen can put it further. Its conduction edge passes over up to as many empty levels that are spread over fewer than ten atoms.", "run_times": ["r²SCAN and HSE06 on the channel's crystal in our DFT code (8 atoms): 46 s on 16 vCPUs (Intel Xeon).", "melt, quench and vibrations of the glass with PET-MAD, 6 runs (115 atoms): 2,493 to 2,581 s each on 4 vCPUs (AMD EPYC).", "r²SCAN relaxation of the glass in our DFT code, 6 runs (115 atoms): 159 to 598 s each on 16 vCPUs (AMD EPYC, Intel Xeon).", "levels of the glass in our DFT code, once with HSE06 and twice with dielectric-dependent PBE0, 6 runs (115 atoms): 374 to 650 s each on 16 vCPUs (AMD EPYC).", "melt and quench of the insulator on the channel with PET-MAD, 10 runs (250 atoms): 630 to 1,805 s each on 16 vCPUs (AMD EPYC, Intel Xeon).", "r²SCAN relaxation of the stack in our DFT code, 10 runs (250 atoms): 332 to 752 s each on 16 vCPUs (AMD EPYC, Intel Xeon)."]}